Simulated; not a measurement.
{"formula": "MgCr2O4", "space_group": "Cmcm", "property": "cell", "units": {"volume": "Å³ per atom", "a": "Å", "b": "Å", "c": "Å"}, "notes": ["A calculated cell leaves out zero-point and thermal expansion, unless its method names them.", "The starting structure is a calculated one from the Materials Project, with 14 atoms in the primitive cell.", "The ground states with a U are in r²SCAN+U (U = 1 eV on Cr) and PBE+U (U = 2.8 eV on Cr).", "Each ground state has the lowest of a few collinear magnetic orders, which needn't be the real crystal's.", "A method without structure_from relaxed the crystal itself. Its time sums all of its runs on this crystal, with any search of magnetic orders. A method with structure_from starts from that ground state, whose runs its time leaves out, and so does one with relaxed_again_from, which then relaxes the crystal by its own method. Runs on elements and free atoms, which many crystals share, are mostly left out too. Machines differ, so like runs' times can differ severalfold. K-points are counted before symmetry."], "calculated": {"the local density approximation": [{"method": "LDA", "program": "our DFT code", "values": {"volume": 8.78, "a": 2.733, "b": 9.409, "c": 9.56}, "magnetic_order": "antiferromagnetic", "vCPU_hours": 1.1, "longest_run": "Our DFT code, LDA single point with band energies (28 atoms, 160 k-points, bands at 22 k-points, spin-polarised): 25 s on 16 vCPUs (Intel Xeon)"}], "GGAs": [{"method": "AM05", "program": "VASP 6.6.1", "values": {"volume": 9.15, "a": 2.785, "b": 9.51, "c": 9.668}, "magnetic_order": "antiferromagnetic"}, {"method": "BLYP", "program": "our DFT code", "values": {"volume": 9.79, "a": 2.883, "b": 9.641, "c": 9.856}, "magnetic_order": "antiferromagnetic", "vCPU_hours": 0.99, "longest_run": "Our DFT code, BLYP single point with band energies (28 atoms, 160 k-points, bands at 42 k-points, spin-polarised): 41 s on 16 vCPUs (Intel Xeon)"}, {"method": "PBE", "program": "our DFT code", "values": {"volume": 9.49, "a": 2.832, "b": 9.605, "c": 9.771}, "magnetic_order": "antiferromagnetic", "vCPU_hours": 0.79, "longest_run": "Our DFT code, PBE single point (28 atoms, 160 k-points, spin-polarised): 34 s on 16 vCPUs (Intel Xeon)"}, {"method": "PBEsol", "program": "our DFT code", "values": {"volume": 9.12, "a": 2.785, "b": 9.502, "c": 9.656}, "magnetic_order": "antiferromagnetic", "vCPU_hours": 0.96, "longest_run": "Our DFT code, PBEsol single point (28 atoms, 168 k-points, spin-polarised): 36 s on 16 vCPUs (AMD EPYC)"}, {"method": "revPBE", "program": "our DFT code", "values": {"volume": 9.72, "a": 2.881, "b": 9.615, "c": 9.822}, "magnetic_order": "antiferromagnetic", "vCPU_hours": 0.96, "longest_run": "Our DFT code, revPBE single point (28 atoms, 160 k-points, spin-polarised): 32 s on 16 vCPUs (Intel Xeon)"}, {"method": "RPBE", "program": "our DFT code", "values": {"volume": 9.79, "a": 2.889, "b": 9.638, "c": 9.846}, "magnetic_order": "antiferromagnetic", "vCPU_hours": 0.84, "longest_run": "Our DFT code, RPBE single point (14 atoms, 320 k-points, spin-polarised): 30 s on 4 vCPUs (Intel Xeon)"}, {"method": "PBEsol, at 300 K with vibrations, on the crystal relaxed again in that", "program": "Our DFT code; the learned potential PET-OMat", "relaxed_again_from": "r²SCAN+U", "calculation": "quasi-harmonic phonons", "magnetic_order_of_its_ground_state": "antiferromagnetic", "values": {"volume": 9.24}, "details": {"volume": "and 9.12 without them"}, "vCPU_hours": 69, "longest_run": "Our DFT code, PBEsol single point (84 atoms, 36 k-points, spin-polarised): 3.5 min on 16 vCPUs (Intel Xeon)"}], "GGAs with dispersion forces": [{"method": "BEEF-vdW", "program": "VASP 6.6.1", "values": {"volume": 9.67, "a": 2.877, "b": 9.606, "c": 9.795}, "magnetic_order": "antiferromagnetic"}, {"method": "optB86b-vdW", "program": "VASP 6.6.1", "values": {"volume": 9.3, "a": 2.807, "b": 9.554, "c": 9.708}, "magnetic_order": "antiferromagnetic"}, {"method": "optB88-vdW", "program": "VASP 6.6.1", "values": {"volume": 9.39, "a": 2.819, "b": 9.58, "c": 9.739}, "magnetic_order": "antiferromagnetic"}, {"method": "PBE+D3", "program": "our DFT code", "values": {"volume": 9.28, "a": 2.807, "b": 9.546, "c": 9.701}, "magnetic_order": "antiferromagnetic", "vCPU_hours": 0.74, "longest_run": "Our DFT code, PBE+D3 single point with band energies (28 atoms, 160 k-points, bands at 20 k-points, spin-polarised): 30 s on 16 vCPUs (Intel Xeon)"}, {"method": "rev-vdW-DF2", "program": "VASP 6.6.1", "values": {"volume": 9.32, "a": 2.808, "b": 9.561, "c": 9.718}, "magnetic_order": "antiferromagnetic"}, {"method": "revPBE+D3", "program": "our DFT code", "values": {"volume": 9.29, "a": 2.81, "b": 9.544, "c": 9.699}, "magnetic_order": "antiferromagnetic", "vCPU_hours": 0.77, "longest_run": "Our DFT code, revPBE+D3 single point with band energies (28 atoms, 160 k-points, bands at 54 k-points, spin-polarised): 27 s on 16 vCPUs (Intel Xeon)"}, {"method": "rVV10", "program": "VASP 6.6.1", "values": {"volume": 9.59, "a": 2.863, "b": 9.594, "c": 9.781}, "magnetic_order": "antiferromagnetic"}, {"method": "vdW-DF-cx", "program": "VASP 6.6.1", "values": {"volume": 9.23, "a": 2.8, "b": 9.531, "c": 9.684}, "magnetic_order": "antiferromagnetic"}, {"method": "vdW-DF2", "program": "VASP 6.6.1", "values": {"volume": 9.98, "a": 2.903, "b": 9.71, "c": 9.914}, "magnetic_order": "antiferromagnetic"}, {"method": "vdW-DF3-opt2", "program": "VASP 6.6.1", "values": {"volume": 9.27, "a": 2.801, "b": 9.547, "c": 9.704}, "magnetic_order": "antiferromagnetic"}], "meta-GGAs": [{"method": "LAK", "program": "VASP 6.6.1", "values": {"volume": 9.55, "a": 2.856, "b": 9.597, "c": 9.758}, "magnetic_order": "antiferromagnetic"}, {"method": "MS2", "program": "VASP 6.6.1", "values": {"volume": 9.29, "a": 2.838, "b": 9.474, "c": 9.672}, "magnetic_order": "antiferromagnetic"}, {"method": "revTPSS", "program": "VASP 6.6.1", "values": {"volume": 9.34, "a": 2.84, "b": 9.497, "c": 9.693}, "magnetic_order": "antiferromagnetic"}, {"method": "r²SCAN", "program": "our DFT code", "values": {"volume": 9.31, "a": 2.842, "b": 9.485, "c": 9.674}, "magnetic_order": "antiferromagnetic", "vCPU_hours": 1.0, "H100_GPU_hours": 0.00094, "longest_run": "Our DFT code, r²SCAN single point (28 atoms, 160 k-points, spin-polarised): 98 s on 4 vCPUs (Intel Xeon Platinum 8488C)"}, {"method": "r²SCAN", "program": "VASP 6.6.1", "values": {"volume": 9.3, "a": 2.841, "b": 9.485, "c": 9.669}, "magnetic_order": "antiferromagnetic"}, {"method": "r²SCAN+D3", "program": "our DFT code", "values": {"volume": 9.22, "a": 2.832, "b": 9.458, "c": 9.64}, "magnetic_order": "antiferromagnetic", "vCPU_hours": 0.83, "longest_run": "Our DFT code, r²SCAN+D3 single point with band energies (28 atoms, 160 k-points, bands at 109 k-points, spin-polarised): 26 s on 16 vCPUs (AMD EPYC)"}, {"method": "r²SCAN+D4", "program": "our DFT code", "values": {"volume": 9.24, "a": 2.835, "b": 9.464, "c": 9.649}, "magnetic_order": "antiferromagnetic", "vCPU_hours": 0.83, "longest_run": "Our DFT code, r²SCAN+D4 single point with band energies (28 atoms, 160 k-points, bands at 109 k-points, spin-polarised): 21 s on 16 vCPUs (AMD EPYC)"}, {"method": "r²SCAN+rVV10", "program": "our DFT code", "values": {"volume": 9.24, "a": 2.834, "b": 9.464, "c": 9.647}, "magnetic_order": "antiferromagnetic", "vCPU_hours": 0.99, "longest_run": "Our DFT code, r²SCAN+rVV10 single point with band energies (28 atoms, 160 k-points, bands at 32 k-points, spin-polarised): 23 s on 16 vCPUs (Intel Xeon)"}, {"method": "SCAN", "program": "VASP 6.6.1", "values": {"volume": 9.26, "a": 2.836, "b": 9.462, "c": 9.657}, "magnetic_order": "antiferromagnetic"}], "functionals with a Hubbard U": [{"method": "PBE+U", "program": "our DFT code", "values": {"volume": 9.68, "a": 2.875, "b": 9.639, "c": 9.783}, "magnetic_order": "antiferromagnetic", "vCPU_hours": 0.56, "longest_run": "Our DFT code, PBE+U single point (14 atoms, 324 k-points, spin-polarised): 30 s on 4 vCPUs (Intel Xeon)"}, {"method": "r²SCAN+U", "program": "our DFT code", "values": {"volume": 9.37, "a": 2.839, "b": 9.535, "c": 9.691}, "magnetic_order": "antiferromagnetic", "vCPU_hours": 0.99, "longest_run": "Our DFT code, r²SCAN+U single point (14 atoms, 48 k-points, spin-polarised, light settings): 38 s on 4 vCPUs (AMD EPYC 7571)"}, {"method": "r²SCAN+U, at 300 K with vibrations", "program": "Our DFT code; the learned potential PET-OMat", "structure_from": "r²SCAN+U", "calculation": "quasi-harmonic phonons", "magnetic_order_of_its_ground_state": "antiferromagnetic", "values": {"volume": 9.49}, "details": {"volume": "and 9.37 without them"}, "vCPU_hours": 77, "longest_run": "Our DFT code, r²SCAN+U single point (84 atoms, 24 k-points, spin-polarised): 4.2 min on 16 vCPUs (Intel Xeon)"}], "hybrid functionals": [{"method": "B3LYP", "program": "our DFT code", "values": {"volume": 9.54, "a": 2.868, "b": 9.552, "c": 9.748}, "magnetic_order": "antiferromagnetic", "vCPU_hours": 3.4, "H100_GPU_hours": 0.00094, "longest_run": "Our DFT code, B3LYP relaxation (28 atoms, 20 k-points, spin-polarised, 5 steps): 2.4 min on 16 vCPUs (Intel Xeon)"}, {"method": "HSE06", "program": "our DFT code", "values": {"volume": 9.29, "a": 2.844, "b": 9.474, "c": 9.654}, "magnetic_order": "antiferromagnetic", "vCPU_hours": 4.1, "H100_GPU_hours": 0.00094, "longest_run": "Our DFT code, HSE06 single point (28 atoms, 20 k-points, spin-polarised): 6.1 min on 16 vCPUs (AMD EPYC)"}, {"method": "HSE06+D3", "program": "our DFT code", "values": {"volume": 9.08, "a": 2.822, "b": 9.406, "c": 9.578}, "magnetic_order": "antiferromagnetic", "vCPU_hours": 2.9, "longest_run": "Our DFT code, HSE06+D3 single point (28 atoms, 20 k-points, spin-polarised): 2.3 min on 16 vCPUs (AMD EPYC)"}, {"method": "HSEsol", "program": "our DFT code", "values": {"volume": 9.06, "a": 2.82, "b": 9.399, "c": 9.575}, "magnetic_order": "antiferromagnetic", "vCPU_hours": 9.5, "H100_GPU_hours": 0.00094, "longest_run": "Our DFT code, HSEsol relaxation (28 atoms, 20 k-points, spin-polarised, 5 steps): 9.4 min on 16 vCPUs (AMD EPYC)"}, {"method": "PBE0", "program": "our DFT code", "values": {"volume": 9.29, "a": 2.845, "b": 9.474, "c": 9.653}, "magnetic_order": "antiferromagnetic", "vCPU_hours": 3.7, "H100_GPU_hours": 0.00094, "longest_run": "Our DFT code, PBE0 single point (28 atoms, 20 k-points, spin-polarised): 4.0 min on 16 vCPUs (Intel Xeon)"}, {"method": "r²SCAN0", "program": "our DFT code", "values": {"volume": 9.2, "a": 2.836, "b": 9.444, "c": 9.618}, "magnetic_order": "antiferromagnetic", "vCPU_hours": 4.5, "H100_GPU_hours": 0.00094, "longest_run": "Our DFT code, r²SCAN0 single point (28 atoms, 20 k-points, spin-polarised): 4.3 min on 16 vCPUs (AMD EPYC)"}, {"method": "r²SCANh", "program": "our DFT code", "values": {"volume": 9.27, "a": 2.84, "b": 9.468, "c": 9.65}, "magnetic_order": "antiferromagnetic", "vCPU_hours": 3.5, "H100_GPU_hours": 0.00094, "longest_run": "Our DFT code, r²SCANh single point (28 atoms, 20 k-points, spin-polarised): 3.7 min on 16 vCPUs (Intel Xeon)"}]}, "without_a_value": [{"methods": ["OFR2 in VASP"], "why": "Our set-up doesn't run it."}, {"methods": ["AFQMC on the volume"], "why": "Our set-up doesn't run it: As it's set up here, AFQMC walks closed shells at one k-point, so it takes only an insulator without moments, and this crystal isn't one."}]}